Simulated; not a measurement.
{"series": "the reactions of one bond (at Hf47–O265, one of the stack's own Hf–O bonds) in a stack of monoclinic HfO₂(001) on amorphous SiO₂, by the reagent", "what_changes": "the reagent", "about": "These values are gathered from the members' own records, and the series may have further members that aren't given here. A pair of members is compared in the methods that have both. The methods disagree on it if two put it in opposite orders, each by more than any stated margin, and it's otherwise too close to tell if one is within that margin. Signs are counted likewise. A percentage is null where the mean size is within the margin. Agreement between methods doesn't show that they're right.", "quantities": [{"quantity": "the barrier from the start, in eV", "methods_and_checks": ["Plane-wave PAW DFT, with waves that fade out about a cutoff of 510 eV and end at 561, the one k-point (¼, ¼, ¼) and 0.01 eV of Gaussian smearing. A learned potential proposed each route, and r²SCAN and HSE06 each relaxed its ends and its elastic band, unless a member's note says otherwise. The other hybrids are single points on HSE06's path, and the other functionals on r²SCAN's. Each member has its own lowest route, so the partner atoms can differ, as well as what the series changes. A route has a start and an end. Each is this route's own local minimum, with the reactants or the products side by side, and their lowest form can lie well under it. Against 10 measured activation energies of H₂'s reaction with dangling bonds and of the H's loss, with zero-point terms, HSE06 was 0.35 eV off on average (16% of their size). That missed our marks, but beat predicting no change between like cases. The others' mean misses were: HISS 0.36 eV (17%), r²SCAN 0.39 eV (18%). At the Si and Ge of a channel, its barriers counted from H₂ in the gas were on average 0.33 eV too low (21%), and its energies to free an H atom 0.48 eV too high (18%). Some of the measured barriers count from H₂ dissolved in the oxide, which could move that first error by 0.1 eV (6%) either way. Those are all in Si, SiGe, SiC or SiO₂, and no other material's, passivant's or step's energy was checked."], "members": [{"member": "HF", "note": "The step is Hf–O + HF → Hf–F + H–O. In HSE06 and r²SCAN no part of the molecule ends on the bond's own Hf47.", "HSE06": 0.33, "HISS": 0.34, "r²SCAN": 0.25, "r²SCAN+rVV10": 0.25, "RPBE": 0.29}, {"member": "H₂", "note": "The step is Hf–O + H₂ → Hf–H + H–O.", "HSE06": 1.67, "HISS": 1.78, "r²SCAN": 1.68, "r²SCAN+rVV10": 1.69, "RPBE": 1.68}, {"member": "H₂O", "note": "The step is Hf–O + H₂O → Hf–OH + H–O. The two paths differ in whether Hf47–O117 changes, so some of the functionals' spread may come from that.", "HSE06": 1.5, "HISS": 1.62, "r²SCAN": 1.48, "r²SCAN+rVV10": 1.49, "RPBE": 1.32}, {"member": "H₂S", "note": "The step is Hf–O + H₂S → Hf–SH + H–O.", "HSE06": 0.72, "HISS": 0.85, "r²SCAN": 0.69, "r²SCAN+rVV10": 0.68, "RPBE": 0.55}, {"member": "NH₃", "note": "The step is Hf–O + NH₃ → Hf–NH₂ + H–O. The two paths differ in whether Hf47–O117 changes, so some of the functionals' spread may come from that.", "HSE06": 2.22, "HISS": 2.37, "r²SCAN": 2.22, "r²SCAN+rVV10": 2.24, "RPBE": 2.06}], "agreement": {"margin": 0.05, "all methods": {"on_each_member's_sign": {"agree": 5, "disagree": 0}, "on_each_pair's_order": {"agree": 10, "disagree": 0}}, "HISS against HSE06": {"on_each_member's_sign": {"agree": 5, "disagree": 0}, "on_each_pair's_order": {"agree": 10, "disagree": 0}, "mean_difference": 0.104, "mean_absolute_difference_as_percent_of_the_mean_size": 8.1, "mean_absolute_difference_in_changes_between_members_as_percent_of_their_mean_size": 6.3}, "r²SCAN against HSE06": {"on_each_member's_sign": {"agree": 5, "disagree": 0}, "on_each_pair's_order": {"agree": 10, "disagree": 0}, "mean_difference": -0.024, "mean_absolute_difference_as_percent_of_the_mean_size": 2.2, "mean_absolute_difference_in_changes_between_members_as_percent_of_their_mean_size": 4.4}, "r²SCAN+rVV10 against HSE06": {"on_each_member's_sign": {"agree": 5, "disagree": 0}, "on_each_pair's_order": {"agree": 10, "disagree": 0}, "mean_difference": -0.018, "mean_absolute_difference_as_percent_of_the_mean_size": 2.6, "mean_absolute_difference_in_changes_between_members_as_percent_of_their_mean_size": 5.5}, "RPBE against HSE06": {"on_each_member's_sign": {"agree": 5, "disagree": 0}, "on_each_pair's_order": {"agree": 10, "disagree": 0}, "mean_difference": -0.108, "mean_absolute_difference_as_percent_of_the_mean_size": 8.7, "mean_absolute_difference_in_changes_between_members_as_percent_of_their_mean_size": 10.8}}}, {"quantity": "the reverse barrier, in eV", "methods_and_checks": ["Plane-wave PAW DFT, with waves that fade out about a cutoff of 510 eV and end at 561, the one k-point (¼, ¼, ¼) and 0.01 eV of Gaussian smearing. A learned potential proposed each route, and r²SCAN and HSE06 each relaxed its ends and its elastic band, unless a member's note says otherwise. The other hybrids are single points on HSE06's path, and the other functionals on r²SCAN's. Each member has its own lowest route, so the partner atoms can differ, as well as what the series changes. A route has a start and an end. Each is this route's own local minimum, with the reactants or the products side by side, and their lowest form can lie well under it. Against 10 measured activation energies of H₂'s reaction with dangling bonds and of the H's loss, with zero-point terms, HSE06 was 0.35 eV off on average (16% of their size). That missed our marks, but beat predicting no change between like cases. The others' mean misses were: HISS 0.36 eV (17%), r²SCAN 0.39 eV (18%). At the Si and Ge of a channel, its barriers counted from H₂ in the gas were on average 0.33 eV too low (21%), and its energies to free an H atom 0.48 eV too high (18%). Some of the measured barriers count from H₂ dissolved in the oxide, which could move that first error by 0.1 eV (6%) either way. Those are all in Si, SiGe, SiC or SiO₂, and no other material's, passivant's or step's energy was checked."], "members": [{"member": "HF", "note": "The step is Hf–O + HF → Hf–F + H–O. In HSE06 and r²SCAN no part of the molecule ends on the bond's own Hf47.", "HSE06": 0.4, "HISS": 0.48, "r²SCAN": 0.37, "r²SCAN+rVV10": 0.37, "RPBE": 0.26}, {"member": "H₂", "note": "The step is Hf–O + H₂ → Hf–H + H–O.", "HSE06": 0.61, "HISS": 0.68, "r²SCAN": 0.54, "r²SCAN+rVV10": 0.53, "RPBE": 0.6}, {"member": "H₂O", "note": "The step is Hf–O + H₂O → Hf–OH + H–O. The two paths differ in whether Hf47–O117 changes, so some of the functionals' spread may come from that.", "HSE06": 0.93, "HISS": 1.04, "r²SCAN": 0.88, "r²SCAN+rVV10": 0.87, "RPBE": 0.75}, {"member": "H₂S", "note": "The step is Hf–O + H₂S → Hf–SH + H–O.", "HSE06": 0.55, "HISS": 0.62, "r²SCAN": 0.47, "r²SCAN+rVV10": 0.46, "RPBE": 0.44}, {"member": "NH₃", "note": "The step is Hf–O + NH₃ → Hf–NH₂ + H–O. The two paths differ in whether Hf47–O117 changes, so some of the functionals' spread may come from that.", "HSE06": 0.81, "HISS": 0.88, "r²SCAN": 0.75, "r²SCAN+rVV10": 0.74, "RPBE": 0.71}], "agreement": {"margin": 0.05, "all methods": {"on_each_member's_sign": {"agree": 5, "disagree": 0}, "on_each_pair's_order": {"agree": 9, "disagree": 0, "too_close_to_tell": 1}}, "HISS against HSE06": {"on_each_member's_sign": {"agree": 5, "disagree": 0}, "on_each_pair's_order": {"agree": 10, "disagree": 0}, "mean_difference": 0.08, "mean_absolute_difference_as_percent_of_the_mean_size": 12.1, "mean_absolute_difference_in_changes_between_members_as_percent_of_their_mean_size": 6.8}, "r²SCAN against HSE06": {"on_each_member's_sign": {"agree": 5, "disagree": 0}, "on_each_pair's_order": {"agree": 10, "disagree": 0}, "mean_difference": -0.058, "mean_absolute_difference_as_percent_of_the_mean_size": 8.8, "mean_absolute_difference_in_changes_between_members_as_percent_of_their_mean_size": 9.1}, "r²SCAN+rVV10 against HSE06": {"on_each_member's_sign": {"agree": 5, "disagree": 0}, "on_each_pair's_order": {"agree": 10, "disagree": 0}, "mean_difference": -0.066, "mean_absolute_difference_as_percent_of_the_mean_size": 10.0, "mean_absolute_difference_in_changes_between_members_as_percent_of_their_mean_size": 10.6}, "RPBE against HSE06": {"on_each_member's_sign": {"agree": 5, "disagree": 0}, "on_each_pair's_order": {"agree": 9, "disagree": 0, "too_close_to_tell": 1}, "mean_difference": -0.108, "mean_absolute_difference_as_percent_of_the_mean_size": 16.4, "mean_absolute_difference_in_changes_between_members_as_percent_of_their_mean_size": 28.8}}}, {"quantity": "the reaction energy, in eV", "methods_and_checks": ["Plane-wave PAW DFT, with waves that fade out about a cutoff of 510 eV and end at 561, the one k-point (¼, ¼, ¼) and 0.01 eV of Gaussian smearing. A learned potential proposed each route, and r²SCAN and HSE06 each relaxed its ends and its elastic band, unless a member's note says otherwise. The other hybrids are single points on HSE06's path, and the other functionals on r²SCAN's. Each member has its own lowest route, so the partner atoms can differ, as well as what the series changes. A route has a start and an end. Each is this route's own local minimum, with the reactants or the products side by side, and their lowest form can lie well under it. Against 10 measured activation energies of H₂'s reaction with dangling bonds and of the H's loss, with zero-point terms, HSE06 was 0.35 eV off on average (16% of their size). That missed our marks, but beat predicting no change between like cases. The others' mean misses were: HISS 0.36 eV (17%), r²SCAN 0.39 eV (18%). At the Si and Ge of a channel, its barriers counted from H₂ in the gas were on average 0.33 eV too low (21%), and its energies to free an H atom 0.48 eV too high (18%). Some of the measured barriers count from H₂ dissolved in the oxide, which could move that first error by 0.1 eV (6%) either way. Those are all in Si, SiGe, SiC or SiO₂, and no other material's, passivant's or step's energy was checked."], "members": [{"member": "HF", "note": "The step is Hf–O + HF → Hf–F + H–O. In HSE06 and r²SCAN no part of the molecule ends on the bond's own Hf47.", "HSE06": -0.07, "HISS": -0.14, "r²SCAN": -0.12, "r²SCAN+rVV10": -0.12, "RPBE": 0.04}, {"member": "H₂", "note": "The step is Hf–O + H₂ → Hf–H + H–O.", "HSE06": 1.06, "HISS": 1.1, "r²SCAN": 1.15, "r²SCAN+rVV10": 1.17, "RPBE": 1.08}, {"member": "H₂O", "note": "The step is Hf–O + H₂O → Hf–OH + H–O. The two paths differ in whether Hf47–O117 changes, so some of the functionals' spread may come from that.", "HSE06": 0.57, "HISS": 0.58, "r²SCAN": 0.59, "r²SCAN+rVV10": 0.62, "RPBE": 0.57}, {"member": "H₂S", "note": "The step is Hf–O + H₂S → Hf–SH + H–O.", "HSE06": 0.17, "HISS": 0.23, "r²SCAN": 0.21, "r²SCAN+rVV10": 0.23, "RPBE": 0.11}, {"member": "NH₃", "note": "The step is Hf–O + NH₃ → Hf–NH₂ + H–O. The two paths differ in whether Hf47–O117 changes, so some of the functionals' spread may come from that.", "HSE06": 1.41, "HISS": 1.49, "r²SCAN": 1.47, "r²SCAN+rVV10": 1.49, "RPBE": 1.34}], "agreement": {"margin": 0.05, "all methods": {"on_each_member's_sign": {"agree": 4, "disagree": 0, "too_close_to_tell": 1}, "on_each_pair's_order": {"agree": 10, "disagree": 0}}, "HISS against HSE06": {"on_each_member's_sign": {"agree": 5, "disagree": 0}, "on_each_pair's_order": {"agree": 10, "disagree": 0}, "mean_difference": 0.024, "mean_absolute_difference_as_percent_of_the_mean_size": 7.9, "mean_absolute_difference_in_changes_between_members_as_percent_of_their_mean_size": 9.1}, "r²SCAN against HSE06": {"on_each_member's_sign": {"agree": 5, "disagree": 0}, "on_each_pair's_order": {"agree": 10, "disagree": 0}, "mean_difference": 0.032, "mean_absolute_difference_as_percent_of_the_mean_size": 7.9, "mean_absolute_difference_in_changes_between_members_as_percent_of_their_mean_size": 8.3}, "r²SCAN+rVV10 against HSE06": {"on_each_member's_sign": {"agree": 5, "disagree": 0}, "on_each_pair's_order": {"agree": 10, "disagree": 0}, "mean_difference": 0.05, "mean_absolute_difference_as_percent_of_the_mean_size": 10.7, "mean_absolute_difference_in_changes_between_members_as_percent_of_their_mean_size": 9.1}, "RPBE against HSE06": {"on_each_member's_sign": {"agree": 4, "disagree": 0, "too_close_to_tell": 1}, "on_each_pair's_order": {"agree": 10, "disagree": 0}, "mean_difference": 0.0, "mean_absolute_difference_as_percent_of_the_mean_size": 7.9, "mean_absolute_difference_in_changes_between_members_as_percent_of_their_mean_size": 11.4}}}, {"quantity": "the top's height over the separated reactants, with the site neutral, any molecule in the gas and any carrier at the band edge of monoclinic HfO₂, in eV", "methods_and_checks": ["Plane-wave PAW DFT, with waves that fade out about a cutoff of 510 eV and end at 561, the one k-point (¼, ¼, ¼) and 0.01 eV of Gaussian smearing. A learned potential proposed each route, and r²SCAN and HSE06 each relaxed its ends and its elastic band, unless a member's note says otherwise. The other hybrids are single points on HSE06's path, and the other functionals on r²SCAN's. Each member has its own lowest route, so the partner atoms can differ, as well as what the series changes. A route has a start and an end. Each is this route's own local minimum, with the reactants or the products side by side, and their lowest form can lie well under it. Against 10 measured activation energies of H₂'s reaction with dangling bonds and of the H's loss, with zero-point terms, HSE06 was 0.35 eV off on average (16% of their size). That missed our marks, but beat predicting no change between like cases. The others' mean misses were: HISS 0.36 eV (17%), r²SCAN 0.39 eV (18%). At the Si and Ge of a channel, its barriers counted from H₂ in the gas were on average 0.33 eV too low (21%), and its energies to free an H atom 0.48 eV too high (18%). Some of the measured barriers count from H₂ dissolved in the oxide, which could move that first error by 0.1 eV (6%) either way. Those are all in Si, SiGe, SiC or SiO₂, and no other material's, passivant's or step's energy was checked."], "members": [{"member": "HF", "note": "The step is Hf–O + HF → Hf–F + H–O. In HSE06 and r²SCAN no part of the molecule ends on the bond's own Hf47.", "HSE06": 0.14, "HISS": 0.11, "r²SCAN": -0.15, "r²SCAN+rVV10": -0.33, "RPBE": 0.44}, {"member": "H₂", "note": "The step is Hf–O + H₂ → Hf–H + H–O.", "HSE06": 1.77, "HISS": 1.83, "r²SCAN": 1.7, "r²SCAN+rVV10": 1.6, "RPBE": 2.06}, {"member": "H₂O", "note": "The step is Hf–O + H₂O → Hf–OH + H–O. The two paths differ in whether Hf47–O117 changes, so some of the functionals' spread may come from that.", "HSE06": 0.86, "HISS": 0.86, "r²SCAN": 0.58, "r²SCAN+rVV10": 0.34, "RPBE": 1.23}, {"member": "H₂S", "note": "The step is Hf–O + H₂S → Hf–SH + H–O.", "HSE06": 1.29, "HISS": 1.28, "r²SCAN": 0.95, "r²SCAN+rVV10": 0.54, "RPBE": 1.96}, {"member": "NH₃", "note": "The step is Hf–O + NH₃ → Hf–NH₂ + H–O. The two paths differ in whether Hf47–O117 changes, so some of the functionals' spread may come from that.", "HSE06": 1.5, "HISS": 1.5, "r²SCAN": 1.23, "r²SCAN+rVV10": 0.94, "RPBE": 2.01}], "agreement": {"margin": 0.05, "all methods": {"on_each_member's_sign": {"agree": 4, "disagree": 1}, "on_each_pair's_order": {"agree": 8, "disagree": 0, "too_close_to_tell": 2}}, "HISS against HSE06": {"on_each_member's_sign": {"agree": 5, "disagree": 0}, "on_each_pair's_order": {"agree": 10, "disagree": 0}, "mean_difference": 0.004, "mean_absolute_difference_as_percent_of_the_mean_size": 1.8, "mean_absolute_difference_in_changes_between_members_as_percent_of_their_mean_size": 4.9}, "r²SCAN against HSE06": {"on_each_member's_sign": {"agree": 4, "disagree": 1}, "on_each_pair's_order": {"agree": 10, "disagree": 0}, "mean_difference": -0.25, "mean_absolute_difference_as_percent_of_the_mean_size": 22.5, "mean_absolute_difference_in_changes_between_members_as_percent_of_their_mean_size": 14.4}, "r²SCAN+rVV10 against HSE06": {"on_each_member's_sign": {"agree": 4, "disagree": 1}, "on_each_pair's_order": {"agree": 10, "disagree": 0}, "mean_difference": -0.494, "mean_absolute_difference_as_percent_of_the_mean_size": 44.4, "mean_absolute_difference_in_changes_between_members_as_percent_of_their_mean_size": 32.1}, "RPBE against HSE06": {"on_each_member's_sign": {"agree": 5, "disagree": 0}, "on_each_pair's_order": {"agree": 8, "disagree": 0, "too_close_to_tell": 2}, "mean_difference": 0.428, "mean_absolute_difference_as_percent_of_the_mean_size": 38.5, "mean_absolute_difference_in_changes_between_members_as_percent_of_their_mean_size": 24.9}}}]}